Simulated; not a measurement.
{"material": "amorphous Al₀.₉Si₀.₁O₁.₅₅ on GaAs", "family": "amorphous insulators on silicon, germanium and other cubic channels", "design": {"channel": "GaAs", "host": "Al", "guest": "Si", "share": 0.1, "nitrogen": 0}, "what": "one periodic stack of amorphous Al₀.₉Si₀.₁O₁.₅₅ and GaAs(001), with two interfaces", "formula": "Al54Ga48As40O105Si6", "method": "A stack is periodic, with two abrupt interfaces on GaAs(001), and has no native oxide, interlayer, hydrogen or fixed charge. Both of the channel's faces end in Ga. The insulator has just enough extra anions to take the electrons of the faces' cut bonds. The insulator was melted and quenched between the faces by the learned potential PET-MAD, with every mass set to 25 u, under restraints that keep the channel whole, its back bonds free of anions, the anions apart and the film unpolarised. Then r²SCAN relaxed it for up to about eight steps at one k-point, with the channel's inner planes held, and lined up the two sides by the potentials at their atoms. The insulator's edges are medians over 6 cells of the glass alone, which PET-MAD quenched and r²SCAN relaxed. They are from PBE0 with 1/ε∞ of exact exchange, in one snapshot of PET-MAD's zero-point and 300 K vibrations. The channel's edges are HSE06's at r²SCAN's lattice, with the valence edge raised as spin–orbit coupling raises r²SCAN's. The code is our DFT code, but for the channel's lattice and spin–orbit shift and the glass's ε∞, which are VASP's.", "check_against_measurements": {"summary": "This method failed its check, against internal photoemission from one group on 12 channels and photoemission from seven groups on silicon. Between channels, a change in the insulator's conduction edge over the channel's valence edge was 0.68 eV off (root mean square), where 0.5 was allowed and predicting no change gives 0.70. A change of insulator was 0.69 eV off for electrons, against 0.64, and 0.87 for holes, against 0.92. Without silica, both were about twice as far off as predicting no change. Against internal photoemission, the conduction edges of insulators other than silica lay 0.5 eV too low on silicon, on average, and 0.5 eV too high on germanium. Barriers for holes were 0.7 eV too high on average, and Al₂O₃'s and HfO₂'s on silicon 0.9 to 2.3 eV too high. Nine of the alloy channels weren't compared, SiGe among them. The channel's gap, which the barrier for electrons subtracts, is unchecked, as are the density, the permittivity and the bonds.", "properties": {}}, "caveats": ["The potential feels no long-range field, and it sets where the ions near the interface end up, and so the interface's dipole. Melting eight pairs again in r²SCAN moved their mean barriers by up to 0.7 eV, and the standard errors leave that out.", "A stack has a gap if r²SCAN gives it over 0.3 eV at its one k-point. The others are averaged in, and the mean is unsound if they are the majority.", "By our own rule, a cell is partly crystallised if its cations' strongest Bragg peak is over half a perfect crystal's. Glassy ones have 0.15 to 0.4 of it, and some lie between.", "The hybrid's gaps of these glasses can miss those of real films by about 2 eV either way. Silica's is 9.9 eV against a measured 8.9 (Afanas'ev and Stesmans, 2000)."], "against_photoemission": "This very pair wasn't compared. In the check's Al₂O₃ on GaAs, the insulator's conduction edge over the channel's valence edge is 0.12 eV below one group's measured value, and the barrier for holes is 1.19 eV above what follows from that group's gap of the insulator. This design may miss by another amount.", "this_stack": {"electron_barrier_ev": 2.828, "hole_barrier_ev": 3.441, "r2scan_gap_at_one_k_point_ev": 1.37}, "mean_of_all_stacks": {"electron_barrier_ev": 2.33, "hole_barrier_ev": 3.939, "percent_with_a_gap": 100.0}, "partly_crystallised": false, "strongest_bragg_peak_of_the_cations": 0.211, "mean_atom_of_the_channel_faces": {"bonds_to_insulator_anions": 1.938, "bonds_to_insulator_cations": 0.312, "bonds_along_the_face": 0.0, "share_with_under_four_bonds": 0.062}, "largest_force_left_ev_angstrom": 0.08, "quench_ps": 13.8, "structure_from_learned_potential": {"lattice_angstrom": [[11.336, 0.0, 0.0], [0.0, 11.336, 0.0], [0.0, 0.0, 30.754]], "sites_fractional": [["Ga", 0.9628, 0.9614, 0.4535], ["Ga", 0.2795, 0.2739, 0.4643], ["Ga", 0.0102, 0.4908, 0.4525], ["Ga", 0.221, 0.7056, 0.4758], ["Ga", 0.5108, 0.0156, 0.4602], ["Ga", 0.7765, 0.2754, 0.4525], ["Ga", 0.5502, 0.5486, 0.4562], ["Ga", 0.7681, 0.7685, 0.4499], ["As", 0.1392, 0.3655, 0.4121], ["As", 0.3757, 0.13, 0.4164], ["As", 0.1341, 0.8641, 0.4233], ["As", 0.3775, 0.6338, 0.4203], ["As", 0.6312, 0.3859, 0.4128], ["As", 0.8799, 0.1241, 0.4124], ["As", 0.6202, 0.8817, 0.4124], ["As", 0.8882, 0.6263, 0.4108], ["Ga", 0.0062, 0.2495, 0.3675], ["Ga", 0.2502, 0.0007, 0.3711], ["Ga", 0.0095, 0.7538, 0.3683], ["Ga", 0.2579, 0.5027, 0.3699], ["Ga", 0.502, 0.2524, 0.369], ["Ga", 0.7482, 0.0027, 0.3676], ["Ga", 0.4975, 0.7526, 0.3691], ["Ga", 0.7568, 0.5061, 0.3667], ["As", 0.125, 0.125, 0.3225], ["As", 0.375, 0.375, 0.3225], ["As", 0.125, 0.625, 0.3225], ["As", 0.375, 0.875, 0.3225], ["As", 0.625, 0.125, 0.3225], ["As", 0.875, 0.375, 0.3225], ["As", 0.625, 0.625, 0.3225], ["As", 0.875, 0.875, 0.3225], ["Ga", 0.0, 0.0, 0.2765], ["Ga", 0.25, 0.25, 0.2765], ["Ga", 0.0, 0.5, 0.2765], ["Ga", 0.25, 0.75, 0.2765], ["Ga", 0.5, 0.0, 0.2765], ["Ga", 0.75, 0.25, 0.2765], ["Ga", 0.5, 0.5, 0.2765], ["Ga", 0.75, 0.75, 0.2765], ["As", 0.125, 0.375, 0.2304], ["As", 0.375, 0.125, 0.2304], ["As", 0.125, 0.875, 0.2304], ["As", 0.375, 0.625, 0.2304], ["As", 0.625, 0.375, 0.2304], ["As", 0.875, 0.125, 0.2304], ["As", 0.625, 0.875, 0.2304], ["As", 0.875, 0.625, 0.2304], ["Ga", 0.0, 0.25, 0.1843], ["Ga", 0.25, 0.0, 0.1843], ["Ga", 0.0, 0.75, 0.1843], ["Ga", 0.25, 0.5, 0.1843], ["Ga", 0.5, 0.25, 0.1843], ["Ga", 0.75, 0.0, 0.1843], ["Ga", 0.5, 0.75, 0.1843], ["Ga", 0.75, 0.5, 0.1843], ["As", 0.125, 0.125, 0.1382], ["As", 0.375, 0.375, 0.1382], ["As", 0.125, 0.625, 0.1382], ["As", 0.375, 0.875, 0.1382], ["As", 0.625, 0.125, 0.1382], ["As", 0.875, 0.375, 0.1382], ["As", 0.625, 0.625, 0.1382], ["As", 0.875, 0.875, 0.1382], ["Ga", 0.9963, 0.0068, 0.0936], ["Ga", 0.2465, 0.2472, 0.0891], ["Ga", 0.9957, 0.5072, 0.0899], ["Ga", 0.2454, 0.7543, 0.0928], ["Ga", 0.4924, 0.0125, 0.0898], ["Ga", 0.7399, 0.2604, 0.0927], ["Ga", 0.4966, 0.5048, 0.0929], ["Ga", 0.7441, 0.7577, 0.0907], ["As", 0.1209, 0.3764, 0.0441], ["As", 0.3685, 0.1299, 0.0348], ["As", 0.1251, 0.8892, 0.047], ["As", 0.3795, 0.6404, 0.0496], ["As", 0.611, 0.3797, 0.0439], ["As", 0.8727, 0.1398, 0.0512], ["As", 0.6149, 0.8902, 0.0441], ["As", 0.8722, 0.6421, 0.0427], ["Ga", 0.9742, 0.2677, 0.9995], ["Ga", 0.2571, 0.9721, 0.9905], ["Ga", 0.9797, 0.8021, 0.0001], ["Ga", 0.2658, 0.502, 0.0089], ["Ga", 0.4643, 0.2952, 0.9907], ["Ga", 0.7559, 0.0143, 0.0052], ["Ga", 0.4884, 0.7685, 0.9952], ["Ga", 0.7151, 0.5322, 0.0045], ["O", 0.4236, 0.748, 0.6851], ["Al", 0.8382, 0.4286, 0.929], ["O", 0.1354, 0.0966, 0.7678], ["O", 0.0887, 0.9754, 0.703], ["O", 0.5525, 0.4085, 0.6149], ["O", 0.6499, 0.9241, 0.8699], ["O", 0.9817, 0.4172, 0.7349], ["Si", 0.1345, 0.2319, 0.5465], ["O", 0.5943, 0.1592, 0.8702], ["O", 0.3449, 0.4048, 0.4931], ["O", 0.7541, 0.7679, 0.7366], ["Al", 0.0399, 0.5025, 0.863], ["Al", 0.3428, 0.6639, 0.5866], ["Al", 0.2299, 0.0463, 0.7245], ["O", 0.5618, 0.5126, 0.516], ["Al", 0.6063, 0.0417, 0.8333], ["Al", 0.4035, 0.46, 0.6276], ["Al", 0.3451, 0.0951, 0.8068], ["Al", 0.4544, 0.4297, 0.8233], ["Al", 0.7616, 0.3695, 0.8343], ["O", 0.6635, 0.7455, 0.661], ["O", 0.2548, 0.6206, 0.7426], ["Al", 0.8584, 0.0123, 0.675], ["Al", 0.9082, 0.05, 0.9396], ["O", 0.1321, 0.5642, 0.4841], ["O", 0.0113, 0.5512, 0.5799], ["Al", 0.8029, 0.8779, 0.8758], ["Al", 0.0924, 0.1064, 0.8234], ["O", 0.7784, 0.5257, 0.6132], ["Al", 0.2755, 0.96, 0.8893], ["Al", 0.8094, 0.1052, 0.7777], ["O", 0.2275, 0.0225, 0.8394], ["O", 0.6244, 0.455, 0.8395], ["O", 0.7206, 0.2691, 0.6204], ["O", 0.5196, 0.3941, 0.7637], ["O", 0.015, 0.1686, 0.9492], ["O", 0.332, 0.326, 0.6283], ["Al", 0.1045, 0.102, 0.6401], ["O", 0.1935, 0.0202, 0.9346], ["O", 0.7384, 0.538, 0.944], ["Al", 0.4183, 0.8702, 0.6485], ["O", 0.0821, 0.7537, 0.6129], ["O", 0.3014, 0.4129, 0.8073], ["O", 0.2204, 0.8136, 0.8901], ["O", 0.9089, 0.4247, 0.8372], ["O", 0.8614, 0.8687, 0.481], ["O", 0.04, 0.5405, 0.6675], ["O", 0.319, 0.8228, 0.9717], ["Al", 0.0976, 0.6033, 0.6223], ["O", 0.5299, 0.8815, 0.6072], ["O", 0.535, 0.2338, 0.9414], ["O", 0.6842, 0.7231, 0.5619], ["Al", 0.0724, 0.8504, 0.6634], ["O", 0.81, 0.7551, 0.9147], ["Al", 0.5747, 0.2486, 0.6022], ["Si", 0.5927, 0.6012, 0.8382], ["O", 0.4752, 0.9746, 0.6898], ["O", 0.421, 0.0172, 0.9018], ["O", 0.7668, 0.251, 0.5135], ["O", 0.7615, 0.4465, 0.7698], ["Al", 0.4432, 0.9559, 0.7499], ["O", 0.2664, 0.6645, 0.5342], ["O", 0.7594, 0.1063, 0.95], ["O", 0.8796, 0.0423, 0.7308], ["O", 0.1407, 0.3712, 0.5369], ["O", 0.2139, 0.5755, 0.9597], ["O", 0.6753, 0.6738, 0.8042], ["O", 0.3521, 0.49, 0.5685], ["O", 0.9561, 0.5216, 0.9135], ["O", 0.9008, 0.6258, 0.7792], ["Al", 0.9477, 0.4776, 0.7842], ["O", 0.4445, 0.9888, 0.5171], ["Al", 0.9601, 0.7422, 0.8094], ["Al", 0.2635, 0.3249, 0.8593], ["O", 0.2582, 0.5909, 0.6321], ["Al", 0.6967, 0.4176, 0.6424], ["Al", 0.753, 0.6049, 0.7564], ["O", 0.8203, 0.5225, 0.5311], ["O", 0.29, 0.2317, 0.9164], ["O", 0.4027, 0.4028, 0.8802], ["O", 0.7067, 0.9976, 0.7932], ["O", 0.8341, 0.5894, 0.6991], ["O", 0.7483, 0.2424, 0.7981], ["Al", 0.1973, 0.7754, 0.7521], ["Al", 0.7006, 0.8342, 0.7855], ["O", 0.1973, 0.924, 0.5356], ["O", 0.9086, 0.349, 0.5792], ["O", 0.6151, 0.1324, 0.4708], ["O", 0.8931, 0.9371, 0.9811], ["Al", 0.5939, 0.0909, 0.6829], ["O", 0.1194, 0.2163, 0.8623], ["O", 0.1083, 0.9594, 0.6217], ["O", 0.3302, 0.6359, 0.8995], ["Al", 0.2305, 0.4946, 0.5256], ["O", 0.4585, 0.5879, 0.8208], ["Al", 0.8076, 0.7423, 0.6838], ["Al", 0.2343, 0.5464, 0.7925], ["Al", 0.8722, 0.2622, 0.6278], ["O", 0.9055, 0.9832, 0.8905], ["O", 0.7669, 0.3215, 0.8939], ["O", 0.245, 0.6949, 0.8162], ["Al", 0.6697, 0.3183, 0.7497], ["O", 0.4211, 0.8223, 0.8573], ["Al", 0.346, 0.1785, 0.6341], ["Al", 0.3079, 0.4861, 0.9182], ["O", 0.9491, 0.0666, 0.8057], ["O", 0.609, 0.6528, 0.9886], ["O", 0.4823, 0.6392, 0.6077], ["O", 0.2924, 0.8995, 0.7477], ["O", 0.6324, 0.4034, 0.6959], ["Al", 0.6676, 0.6835, 0.9341], ["O", 0.3605, 0.1037, 0.7497], ["O", 0.5553, 0.8444, 0.7554], ["O", 0.3673, 0.4172, 0.9708], ["Al", 0.9105, 0.298, 0.5242], ["Si", 0.5252, 0.4783, 0.7194], ["Al", 0.5698, 0.7478, 0.7102], ["Al", 0.6317, 0.1839, 0.5225], ["O", 0.8617, 0.3617, 0.9785], ["Al", 0.6896, 0.6051, 0.5281], ["Al", 0.1505, 0.1682, 0.918], ["O", 0.862, 0.3756, 0.6665], ["Al", 0.3003, 0.0349, 0.5365], ["O", 0.1761, 0.441, 0.8858], ["O", 0.6504, 0.176, 0.7269], ["O", 0.151, 0.1889, 0.5958], ["O", 0.0555, 0.8335, 0.7748], ["O", 0.1749, 0.7599, 0.6924], ["O", 0.5039, 0.1702, 0.6448], ["O", 0.0902, 0.5097, 0.807], ["O", 0.6211, 0.1015, 0.5701], ["Al", 0.1719, 0.8596, 0.5857], ["Si", 0.8805, 0.4992, 0.5778], ["O", 0.0527, 0.7465, 0.9491], ["Al", 0.5152, 0.8861, 0.8958], ["O", 0.244, 0.1727, 0.5156], ["O", 0.5234, 0.2797, 0.5456], ["Si", 0.3156, 0.7291, 0.8598], ["O", 0.3663, 0.0665, 0.5891], ["O", 0.0118, 0.1833, 0.5266], ["Al", 0.6018, 0.738, 0.6073], ["Al", 0.5074, 0.0009, 0.5727], ["O", 0.5915, 0.6024, 0.7305], ["Al", 0.4367, 0.1849, 0.8958], ["O", 0.4747, 0.0099, 0.807], ["O", 0.9157, 0.369, 0.473], ["O", 0.7147, 0.02, 0.6611], ["O", 0.9463, 0.1323, 0.6461], ["Si", 0.9334, 0.4806, 0.6923], ["Al", 0.0147, 0.99, 0.7556], ["Al", 0.2982, 0.6448, 0.6875], ["O", 0.3738, 0.2142, 0.8403], ["O", 0.0081, 0.6752, 0.8592], ["O", 0.9097, 0.855, 0.6691], ["O", 0.8346, 0.8285, 0.8225], ["Al", 0.2189, 0.7236, 0.9406], ["O", 0.5628, 0.819, 0.943], ["O", 0.6026, 0.66, 0.8843], ["Al", 0.9496, 0.6799, 0.9122], ["O", 0.3121, 0.8162, 0.6077], ["Al", 0.6762, 0.2073, 0.9166], ["Al", 0.4569, 0.4152, 0.5357], ["O", 0.6697, 0.6565, 0.4736], ["O", 0.4133, 0.5063, 0.6875], ["O", 0.2396, 0.1172, 0.671]]}, "structure_after_r2scan": {"lattice_angstrom": [[11.336, 0.0, 0.0], [0.0, 11.336, 0.0], [0.0, 0.0, 30.754]], "sites_fractional": [["Ga", 0.9618, 0.9577, 0.4547], ["Ga", 0.2778, 0.2608, 0.4651], ["Ga", 0.0106, 0.4812, 0.4538], ["Ga", 0.2205, 0.6948, 0.48], ["Ga", 0.5091, 0.0037, 0.4607], ["Ga", 0.7751, 0.269, 0.4532], ["Ga", 0.5501, 0.5429, 0.4576], ["Ga", 0.7689, 0.7603, 0.4521], ["As", 0.1408, 0.3587, 0.4125], ["As", 0.3756, 0.1217, 0.4164], ["As", 0.1331, 0.8578, 0.4249], ["As", 0.3768, 0.6301, 0.4223], ["As", 0.6305, 0.3814, 0.4138], ["As", 0.8783, 0.1192, 0.4126], ["As", 0.6219, 0.8734, 0.4132], ["As", 0.8895, 0.62, 0.4122], ["Ga", 0.0037, 0.2467, 0.3679], ["Ga", 0.2466, 0.9963, 0.3715], ["Ga", 0.0077, 0.7516, 0.3691], ["Ga", 0.2571, 0.5008, 0.3708], ["Ga", 0.5006, 0.2497, 0.3696], ["Ga", 0.7458, 0.9994, 0.3679], ["Ga", 0.4953, 0.7491, 0.3695], ["Ga", 0.7552, 0.5035, 0.3674], ["As", 0.125, 0.125, 0.3225], ["As", 0.375, 0.375, 0.3225], ["As", 0.125, 0.625, 0.3225], ["As", 0.375, 0.875, 0.3225], ["As", 0.625, 0.125, 0.3225], ["As", 0.875, 0.375, 0.3225], ["As", 0.625, 0.625, 0.3225], ["As", 0.875, 0.875, 0.3225], ["Ga", 0.0, 0.0, 0.2765], ["Ga", 0.25, 0.25, 0.2765], ["Ga", 0.0, 0.5, 0.2765], ["Ga", 0.25, 0.75, 0.2765], ["Ga", 0.5, 0.0, 0.2765], ["Ga", 0.75, 0.25, 0.2765], ["Ga", 0.5, 0.5, 0.2765], ["Ga", 0.75, 0.75, 0.2765], ["As", 0.125, 0.375, 0.2304], ["As", 0.375, 0.125, 0.2304], ["As", 0.125, 0.875, 0.2304], ["As", 0.375, 0.625, 0.2304], ["As", 0.625, 0.375, 0.2304], ["As", 0.875, 0.125, 0.2304], ["As", 0.625, 0.875, 0.2304], ["As", 0.875, 0.625, 0.2304], ["Ga", 0.0, 0.25, 0.1843], ["Ga", 0.25, 0.0, 0.1843], ["Ga", 0.0, 0.75, 0.1843], ["Ga", 0.25, 0.5, 0.1843], ["Ga", 0.5, 0.25, 0.1843], ["Ga", 0.75, 0.0, 0.1843], ["Ga", 0.5, 0.75, 0.1843], ["Ga", 0.75, 0.5, 0.1843], ["As", 0.125, 0.125, 0.1382], ["As", 0.375, 0.375, 0.1382], ["As", 0.125, 0.625, 0.1382], ["As", 0.375, 0.875, 0.1382], ["As", 0.625, 0.125, 0.1382], ["As", 0.875, 0.375, 0.1382], ["As", 0.625, 0.625, 0.1382], ["As", 0.875, 0.875, 0.1382], ["Ga", 0.9978, 0.0045, 0.094], ["Ga", 0.2469, 0.2447, 0.0889], ["Ga", 0.9967, 0.504, 0.0901], ["Ga", 0.2451, 0.7543, 0.0928], ["Ga", 0.4913, 0.0117, 0.0898], ["Ga", 0.7403, 0.2584, 0.0929], ["Ga", 0.498, 0.5024, 0.0927], ["Ga", 0.7452, 0.7544, 0.0909], ["As", 0.1165, 0.3691, 0.0441], ["As", 0.3634, 0.1221, 0.0347], ["As", 0.1205, 0.8827, 0.047], ["As", 0.3757, 0.6345, 0.0496], ["As", 0.6077, 0.3711, 0.0441], ["As", 0.8711, 0.1332, 0.0521], ["As", 0.6135, 0.884, 0.0455], ["As", 0.8695, 0.6328, 0.0431], ["Ga", 0.9705, 0.2566, 0.9995], ["Ga", 0.2499, 0.9604, 0.9894], ["Ga", 0.9729, 0.7915, 0.0017], ["Ga", 0.2615, 0.4935, 0.0097], ["Ga", 0.4595, 0.2855, 0.9908], ["Ga", 0.7535, 0.0062, 0.007], ["Ga", 0.4936, 0.754, 0.998], ["Ga", 0.717, 0.5172, 0.0045], ["O", 0.4257, 0.7231, 0.6873], ["Al", 0.8317, 0.4112, 0.9293], ["O", 0.1331, 0.0769, 0.7678], ["O", 0.0887, 0.9492, 0.705], ["O", 0.55, 0.3844, 0.6191], ["O", 0.6424, 0.9014, 0.8706], ["O", 0.9789, 0.3924, 0.7385], ["Si", 0.1321, 0.2119, 0.5459], ["O", 0.5928, 0.1374, 0.8721], ["O", 0.3449, 0.3902, 0.4943], ["O", 0.7496, 0.742, 0.7387], ["Al", 0.0367, 0.485, 0.8658], ["Al", 0.3461, 0.6405, 0.5892], ["Al", 0.2283, 0.0233, 0.7254], ["O", 0.5613, 0.5, 0.517], ["Al", 0.6062, 0.0225, 0.8343], ["Al", 0.3989, 0.431, 0.6302], ["Al", 0.3482, 0.0812, 0.8076], ["Al", 0.4497, 0.4036, 0.8247], ["Al", 0.7596, 0.3512, 0.8339], ["O", 0.6636, 0.7224, 0.6631], ["O", 0.2583, 0.596, 0.7447], ["Al", 0.859, 0.9867, 0.6771], ["Al", 0.9026, 0.037, 0.9404], ["O", 0.1314, 0.553, 0.4866], ["O", 0.0096, 0.5277, 0.5837], ["Al", 0.796, 0.8584, 0.8771], ["Al", 0.094, 0.0884, 0.8234], ["O", 0.7776, 0.5013, 0.617], ["Al", 0.2752, 0.9407, 0.8893], ["Al", 0.812, 0.0802, 0.7805], ["O", 0.2303, 0.0091, 0.8397], ["O", 0.6186, 0.4329, 0.842], ["O", 0.7198, 0.2458, 0.6225], ["O", 0.5166, 0.3672, 0.7657], ["O", 0.0111, 0.1555, 0.9494], ["O", 0.3275, 0.2982, 0.6296], ["Al", 0.1029, 0.0784, 0.6398], ["O", 0.1883, 0.006, 0.9335], ["O", 0.7292, 0.5191, 0.9434], ["Al", 0.4222, 0.8444, 0.6502], ["O", 0.0858, 0.7277, 0.6156], ["O", 0.2957, 0.3891, 0.809], ["O", 0.1991, 0.8004, 0.8903], ["O", 0.9087, 0.4052, 0.8392], ["O", 0.8599, 0.8651, 0.4817], ["O", 0.042, 0.5123, 0.6706], ["O", 0.3049, 0.8123, 0.9709], ["Al", 0.0988, 0.5777, 0.6256], ["O", 0.5315, 0.8629, 0.6083], ["O", 0.5313, 0.2217, 0.9421], ["O", 0.6932, 0.7051, 0.5643], ["Al", 0.0733, 0.8253, 0.6657], ["O", 0.8012, 0.7357, 0.9155], ["Al", 0.5741, 0.2271, 0.6035], ["Si", 0.5838, 0.5779, 0.8394], ["O", 0.4757, 0.9498, 0.6914], ["O", 0.4177, 0.0032, 0.9052], ["O", 0.7654, 0.238, 0.5136], ["O", 0.7566, 0.4215, 0.7739], ["Al", 0.4415, 0.9334, 0.7516], ["O", 0.2687, 0.6438, 0.5371], ["O", 0.7554, 0.0953, 0.9522], ["O", 0.8791, 0.0174, 0.733], ["O", 0.1417, 0.3521, 0.5376], ["O", 0.2083, 0.5651, 0.9606], ["O", 0.6716, 0.6499, 0.8068], ["O", 0.3536, 0.4685, 0.571], ["O", 0.9508, 0.5042, 0.9158], ["O", 0.8978, 0.6035, 0.782], ["Al", 0.9518, 0.4584, 0.7871], ["O", 0.4432, 0.9701, 0.5174], ["Al", 0.9575, 0.7212, 0.8116], ["Al", 0.2609, 0.3074, 0.8618], ["O", 0.2613, 0.5655, 0.6349], ["Al", 0.6952, 0.3928, 0.6453], ["Al", 0.7502, 0.5791, 0.7594], ["O", 0.8187, 0.5, 0.5344], ["O", 0.2872, 0.2157, 0.917], ["O", 0.3961, 0.3912, 0.8819], ["O", 0.7068, 0.9741, 0.795], ["O", 0.834, 0.5632, 0.702], ["O", 0.7473, 0.2168, 0.8001], ["Al", 0.1979, 0.7518, 0.7548], ["Al", 0.6975, 0.8105, 0.7878], ["O", 0.1995, 0.8981, 0.5373], ["O", 0.9078, 0.3259, 0.5811], ["O", 0.611, 0.1219, 0.4711], ["O", 0.8889, 0.9272, 0.9831], ["Al", 0.594, 0.0657, 0.6842], ["O", 0.1182, 0.1998, 0.8621], ["O", 0.1073, 0.9341, 0.6234], ["O", 0.3156, 0.6223, 0.8982], ["Al", 0.2309, 0.477, 0.5269], ["O", 0.4528, 0.5622, 0.819], ["Al", 0.8073, 0.7162, 0.6863], ["Al", 0.2373, 0.5268, 0.7949], ["Al", 0.8715, 0.2373, 0.6296], ["O", 0.8939, 0.9664, 0.8922], ["O", 0.7642, 0.3032, 0.8944], ["O", 0.2402, 0.683, 0.8153], ["Al", 0.6673, 0.2909, 0.7519], ["O", 0.3986, 0.8181, 0.862], ["Al", 0.3466, 0.1518, 0.6357], ["Al", 0.3012, 0.474, 0.9192], ["O", 0.9508, 0.043, 0.8078], ["O", 0.6128, 0.6406, 0.9905], ["O", 0.4876, 0.6233, 0.6077], ["O", 0.2914, 0.8772, 0.7492], ["O", 0.6342, 0.3784, 0.699], ["Al", 0.6589, 0.6646, 0.9341], ["O", 0.359, 0.0821, 0.7504], ["O", 0.5524, 0.8204, 0.7581], ["O", 0.3628, 0.4083, 0.972], ["Al", 0.9092, 0.2844, 0.5246], ["Si", 0.5248, 0.4523, 0.7217], ["Al", 0.5713, 0.7233, 0.7129], ["Al", 0.6312, 0.1692, 0.523], ["O", 0.8551, 0.35, 0.98], ["Al", 0.6919, 0.5884, 0.5299], ["Al", 0.1466, 0.153, 0.9179], ["O", 0.8636, 0.3487, 0.6691], ["Al", 0.2982, 0.0141, 0.5371], ["O", 0.1701, 0.4215, 0.8887], ["O", 0.646, 0.151, 0.7283], ["O", 0.1434, 0.1636, 0.5946], ["O", 0.0532, 0.8106, 0.7769], ["O", 0.1743, 0.7338, 0.6951], ["O", 0.5041, 0.1446, 0.6457], ["O", 0.0915, 0.4957, 0.8099], ["O", 0.6187, 0.0837, 0.57], ["Al", 0.174, 0.8346, 0.588], ["Si", 0.8787, 0.476, 0.5812], ["O", 0.0419, 0.7318, 0.9509], ["Al", 0.5081, 0.8712, 0.8979], ["O", 0.2425, 0.1524, 0.5155], ["O", 0.5255, 0.2659, 0.5471], ["Si", 0.2959, 0.7197, 0.8613], ["O", 0.3649, 0.0454, 0.5895], ["O", 0.0099, 0.1685, 0.5238], ["Al", 0.6067, 0.7201, 0.6085], ["Al", 0.5066, 0.9812, 0.5732], ["O", 0.5909, 0.5767, 0.7327], ["Al", 0.4347, 0.1658, 0.8977], ["O", 0.4744, 0.9915, 0.8083], ["O", 0.9151, 0.3593, 0.4738], ["O", 0.7156, 0.9955, 0.6629], ["O", 0.9455, 0.107, 0.6477], ["Si", 0.9334, 0.4542, 0.6951], ["Al", 0.0149, 0.966, 0.7573], ["Al", 0.2998, 0.6218, 0.69], ["O", 0.3787, 0.2002, 0.8417], ["O", 0.0042, 0.6563, 0.8617], ["O", 0.91, 0.8285, 0.672], ["O", 0.8307, 0.8055, 0.8245], ["Al", 0.2055, 0.7132, 0.9418], ["O", 0.5553, 0.8013, 0.9442], ["O", 0.5856, 0.6412, 0.8853], ["Al", 0.9414, 0.6616, 0.9142], ["O", 0.3136, 0.7926, 0.6108], ["Al", 0.6722, 0.1924, 0.9176], ["Al", 0.458, 0.4001, 0.5364], ["O", 0.6726, 0.6457, 0.4759], ["O", 0.4139, 0.4798, 0.6893], ["O", 0.2373, 0.0922, 0.6714]]}, "definitions": "The barrier for holes is the channel's valence edge less the insulator's, and that for electrons is the insulator's conduction edge less the channel's. By our own rule, the glass's valence edge passes over one filled level for every 20 anions, which in oxides usually puts it 0.2 to 0.7 eV under the highest, and with nitrogen can put it further. Its conduction edge passes over up to as many empty levels that are spread over fewer than ten atoms.", "run_times": ["r²SCAN and HSE06 on the channel's crystal in our DFT code (8 atoms): 46 s on 16 vCPUs (Intel Xeon).", "melt, quench and vibrations of the glass with PET-MAD, 6 runs (125 atoms): 2,697 to 4,099 s each on 4 vCPUs (AMD EPYC).", "r²SCAN relaxation of the glass in our DFT code, 6 runs (125 atoms): 99 to 333 s each on 16 vCPUs (AMD EPYC, Intel Xeon).", "levels of the glass in our DFT code, once with HSE06 and twice with dielectric-dependent PBE0, 6 runs (125 atoms): 133 to 356 s each on 16 vCPUs (AMD EPYC, Intel Xeon).", "melt and quench of the insulator on the channel with PET-MAD, 10 runs (253 atoms): 707 to 1,583 s each on 16 vCPUs (Intel Xeon).", "r²SCAN relaxation of the stack in our DFT code, 10 runs (253 atoms): 194 to 697 s each on 16 vCPUs (Intel Xeon)."]}